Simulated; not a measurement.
{"formula": "Fe2IrGa", "space_group": "P4/mmm", "property": "Mössbauer parameters", "of": {"nucleus": "193Ir"}, "method": {"name": "r²SCAN", "program": "dft", "known_error": "These runs use the DFT code's usual PAW data, as the ground state did."}, "notes": ["The hyperfine field rests on the calculated magnetic order, leaves out its orbital and dipolar parts, which can be as large, and isn't given as a value. It has hardly been tested at this nucleus, and may be several times off.", "Spin–orbit coupling is left out, which can move the gradients at and beside Ir. In our tests it moved some heavy elements' by next to nothing, and Bi's in Bi₂Se₃ by over half.", "The gradients are those of the magnetic state, whose order, uneven filling of the orbitals or slight distortion can give a site a gradient or an asymmetry that the structure's symmetry forbids.", "The remaining notes are on the crystal's structure and ground state.", "r²SCAN puts the magnetic metals Cr, Fe and Co too low in energy beside many of their compounds, so one that has been made can seem unstable, most of all where that element is among its competing phases.", "r²SCAN can give a metal moments that are too large, or that the real one lacks, and can choose the wrong order."], "caution": "The crystal's structure or ground state is in some doubt; see the notes after the results.", "values": {"sites": {"Ir": {"isomer_shift_mm_per_s": 0.07, "quadrupole_splitting_mm_per_s": -3.86, "Vzz_1e21_V_per_m2": -25.1, "asymmetry": 0, "Vzz_axis": "along c", "contact_hyperfine_field_T": null}}}, "structure": {"cell": {"a": 3.67, "c": 3.907}, "sites": [["Fe", "2e", 0, 0.5, 0.5], ["Ir", "1a", 0, 0, 0], ["Ga", "1c", 0.5, 0.5, 0]], "relaxed_in": "r²SCAN", "starting_structure": "a calculated one from the Alexandria database"}, "ground_state": {"method": "r²SCAN", "program": "dft", "energy_above_hull_meV_per_atom": 36, "magnetic_order": "ferromagnetic"}, "notes_on_the_results": {"notes": ["The parameters are for atoms at rest. Velocities are for the γ ray of 73 keV. The splitting has the sign of eQVzz, for the ground level's tabulated quadrupole moment Q of +751 mb (Stone, IAEA, INDC(NDS)-0833, 2021).", "At Ir the calculation gives a contact hyperfine field of −143.4 T, counted as positive along the crystal's net spin moment.", "By Löwdin's projections in the DFT code, Ir's d orbitals hold 8.15 electrons, and dxy + dx²−y² − (dxz + dyz)/2 − dz² is −0.07, with z along the axis of Vzz. These counts move charge from anions to cations, so they compare only between sites with like neighbours, and to about 0.03 electron. A positive imbalance makes Vzz more positive, but uneven p orbitals, which aren't counted, often outweigh it.", "The isomer shift is against Ir metal, from the density at the nucleus by a straight line that is fitted to the measured shifts of 7 sites. So few sites make the known error itself unsure, and five of them are complex ions, which we calculated in salts of our own choice.", "The remaining notes are on the crystal's structure and ground state.", "Another structure of this formula, one from OQMD in space group F-43m, lies 15 meV per atom below the crystal."]}, "run_times": {"this_property": ["r²SCAN single point with electric field gradients (4 atoms, 18,000 k-points, spin-polarised): 51 s on 16 vCPUs (Intel Xeon).", "r²SCAN single point with electric field gradients on a coarser k-mesh as a check (4 atoms, 7,168 k-points, spin-polarised): 4.7 min on 4 vCPUs (Intel Xeon).", "r²SCAN single point (4 atoms, 3,888 k-points, spin-polarised): 2.0 min on 4 vCPUs (Intel Xeon).", "Together these used 40 vCPU-minutes."]}}